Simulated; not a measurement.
{"material": "amorphous AlN on 3C-SiC", "family": "amorphous insulators on silicon, germanium and other cubic channels", "design": {"channel": "3C-SiC", "host": "Al", "guest": null, "share": 0.4, "nitrogen": 1}, "what": "one periodic stack of partly crystallised AlN and 3C-SiC(001), with two interfaces", "formula": "Al62C60N74O2Si70", "method": "A stack is periodic, with two abrupt interfaces on 3C-SiC(001), and has no native oxide, interlayer, hydrogen or fixed charge. Both of the channel's faces end in Si. The insulator has just enough extra anions to take the electrons of the faces' cut bonds. The insulator was melted and quenched between the faces by the learned potential PET-MAD, with every mass set to 25 u, under restraints that keep the channel whole, its back bonds free of anions, the anions apart and the film unpolarised. Then r²SCAN relaxed it for up to about eight steps at one k-point, with the channel's inner planes held, and lined up the two sides by the potentials at their atoms. The insulator's edges are medians over 6 cells of the glass alone, which PET-MAD quenched and r²SCAN relaxed. They are from PBE0 with 1/ε∞ of exact exchange, in one snapshot of PET-MAD's zero-point and 300 K vibrations. The channel's edges are HSE06's at r²SCAN's lattice, with the valence edge raised as spin–orbit coupling raises r²SCAN's. The code is our DFT code, but for the channel's lattice and spin–orbit shift and the glass's ε∞, which are VASP's.", "check_against_measurements": {"summary": "This method failed its check, against internal photoemission from one group on 12 channels and photoemission from seven groups on silicon. Between channels, a change in the insulator's conduction edge over the channel's valence edge was 0.68 eV off (root mean square), where 0.5 was allowed and predicting no change gives 0.70. A change of insulator was 0.69 eV off for electrons, against 0.64, and 0.87 for holes, against 0.92. Without silica, both were about twice as far off as predicting no change. Against internal photoemission, the conduction edges of insulators other than silica lay 0.5 eV too low on silicon, on average, and 0.5 eV too high on germanium. Barriers for holes were 0.7 eV too high on average, and Al₂O₃'s and HfO₂'s on silicon 0.9 to 2.3 eV too high. Nine of the alloy channels weren't compared, SiGe among them. The channel's gap, which the barrier for electrons subtracts, is unchecked, as are the density, the permittivity and the bonds.", "properties": {}}, "caveats": ["The potential feels no long-range field, and it sets where the ions near the interface end up, and so the interface's dipole. Melting eight pairs again in r²SCAN moved their mean barriers by up to 0.7 eV, and the standard errors leave that out.", "A stack has a gap if r²SCAN gives it over 0.3 eV at its one k-point. The others are averaged in, and the mean is unsound if they are the majority.", "By our own rule, a cell is partly crystallised if its cations' strongest Bragg peak is over half a perfect crystal's. Glassy ones have 0.15 to 0.4 of it, and some lie between.", "The hybrid's gaps of these glasses can miss those of real films by about 2 eV either way. Silica's is 9.9 eV against a measured 8.9 (Afanas'ev and Stesmans, 2000)."], "this_stack": {"electron_barrier_ev": 1.928, "hole_barrier_ev": -0.511, "r2scan_gap_at_one_k_point_ev": 1.067}, "mean_of_all_stacks": {"electron_barrier_ev": 1.843, "hole_barrier_ev": -0.426, "percent_with_a_gap": 70.0}, "partly_crystallised": true, "strongest_bragg_peak_of_the_cations": 0.568, "mean_atom_of_the_channel_faces": {"bonds_to_insulator_anions": 2.0, "bonds_to_insulator_cations": 0.0, "bonds_along_the_face": 0.0, "share_with_under_four_bonds": 0.0}, "largest_force_left_ev_angstrom": 0.065, "quench_ps": 13.8, "structure_from_learned_potential": {"lattice_angstrom": [[8.708, 4.354, 0.0], [-4.354, 8.708, 0.0], [0.0, 0.0, 31.141]], "sites_fractional": [["Si", 0.9883, 0.0037, 0.4208], ["Si", 0.2939, 0.1031, 0.4205], ["Si", 0.194, 0.4018, 0.4192], ["Si", 0.5037, 0.5053, 0.4209], ["Si", 0.3979, 0.8025, 0.4206], ["Si", 0.6972, 0.9039, 0.4213], ["Si", 0.5905, 0.2032, 0.4175], ["Si", 0.903, 0.3076, 0.417], ["Si", 0.799, 0.6044, 0.4224], ["Si", 0.0913, 0.7013, 0.4196], ["C", 0.2492, 0.2515, 0.3849], ["C", 0.3471, 0.9524, 0.3862], ["C", 0.4472, 0.6526, 0.3857], ["C", 0.5471, 0.3546, 0.385], ["C", 0.6437, 0.0514, 0.385], ["C", 0.7482, 0.7542, 0.386], ["C", 0.8464, 0.4555, 0.385], ["C", 0.9454, 0.1518, 0.3842], ["C", 0.0455, 0.854, 0.3857], ["C", 0.149, 0.5528, 0.3849], ["Si", 0.0983, 0.1998, 0.3495], ["Si", 0.197, 0.9006, 0.3502], ["Si", 0.2992, 0.601, 0.3498], ["Si", 0.3983, 0.3009, 0.3494], ["Si", 0.4969, 0.9998, 0.3495], ["Si", 0.5999, 0.7015, 0.3504], ["Si", 0.6993, 0.4018, 0.3495], ["Si", 0.7969, 0.0997, 0.3494], ["Si", 0.8974, 0.801, 0.3501], ["Si", 0.9987, 0.5014, 0.3496], ["C", 0.15, 0.05, 0.3146], ["C", 0.45, 0.15, 0.3146], ["C", 0.35, 0.45, 0.3146], ["C", 0.65, 0.55, 0.3146], ["C", 0.55, 0.85, 0.3146], ["C", 0.85, 0.95, 0.3146], ["C", 0.75, 0.25, 0.3146], ["C", 0.05, 0.35, 0.3146], ["C", 0.95, 0.65, 0.3146], ["C", 0.25, 0.75, 0.3146], ["Si", 0.0, 0.0, 0.2796], ["Si", 0.3, 0.1, 0.2796], ["Si", 0.2, 0.4, 0.2796], ["Si", 0.5, 0.5, 0.2796], ["Si", 0.4, 0.8, 0.2796], ["Si", 0.7, 0.9, 0.2796], ["Si", 0.6, 0.2, 0.2796], ["Si", 0.9, 0.3, 0.2796], ["Si", 0.8, 0.6, 0.2796], ["Si", 0.1, 0.7, 0.2796], ["C", 0.25, 0.25, 0.2447], ["C", 0.35, 0.95, 0.2447], ["C", 0.45, 0.65, 0.2447], ["C", 0.55, 0.35, 0.2447], ["C", 0.65, 0.05, 0.2447], ["C", 0.75, 0.75, 0.2447], ["C", 0.85, 0.45, 0.2447], ["C", 0.95, 0.15, 0.2447], ["C", 0.05, 0.85, 0.2447], ["C", 0.15, 0.55, 0.2447], ["Si", 0.1, 0.2, 0.2097], ["Si", 0.2, 0.9, 0.2097], ["Si", 0.3, 0.6, 0.2097], ["Si", 0.4, 0.3, 0.2097], ["Si", 0.5, 1.0, 0.2097], ["Si", 0.6, 0.7, 0.2097], ["Si", 0.7, 0.4, 0.2097], ["Si", 0.8, 0.1, 0.2097], ["Si", 0.9, 0.8, 0.2097], ["Si", 1.0, 0.5, 0.2097], ["C", 0.15, 0.05, 0.1748], ["C", 0.45, 0.15, 0.1748], ["C", 0.35, 0.45, 0.1748], ["C", 0.65, 0.55, 0.1748], ["C", 0.55, 0.85, 0.1748], ["C", 0.85, 0.95, 0.1748], ["C", 0.75, 0.25, 0.1748], ["C", 0.05, 0.35, 0.1748], ["C", 0.95, 0.65, 0.1748], ["C", 0.25, 0.75, 0.1748], ["Si", 0.0, 0.0, 0.1398], ["Si", 0.3, 0.1, 0.1398], ["Si", 0.2, 0.4, 0.1398], ["Si", 0.5, 0.5, 0.1398], ["Si", 0.4, 0.8, 0.1398], ["Si", 0.7, 0.9, 0.1398], ["Si", 0.6, 0.2, 0.1398], ["Si", 0.9, 0.3, 0.1398], ["Si", 0.8, 0.6, 0.1398], ["Si", 0.1, 0.7, 0.1398], ["C", 0.25, 0.25, 0.1049], ["C", 0.35, 0.95, 0.1049], ["C", 0.45, 0.65, 0.1049], ["C", 0.55, 0.35, 0.1049], ["C", 0.65, 0.05, 0.1049], ["C", 0.75, 0.75, 0.1049], ["C", 0.85, 0.45, 0.1049], ["C", 0.95, 0.15, 0.1049], ["C", 0.05, 0.85, 0.1049], ["C", 0.15, 0.55, 0.1049], ["Si", 0.1007, 0.1985, 0.0698], ["Si", 0.2007, 0.8993, 0.07], ["Si", 0.3005, 0.5995, 0.07], ["Si", 0.4005, 0.2984, 0.0701], ["Si", 0.5005, 0.999, 0.0698], ["Si", 0.6002, 0.699, 0.0701], ["Si", 0.7006, 0.3976, 0.0699], ["Si", 0.8004, 0.0981, 0.0698], ["Si", 0.9002, 0.8, 0.0698], ["Si", 0.0005, 0.4996, 0.0701], ["C", 0.1518, 0.047, 0.0344], ["C", 0.4503, 0.1499, 0.0347], ["C", 0.3514, 0.4493, 0.0344], ["C", 0.6513, 0.5485, 0.0347], ["C", 0.5506, 0.8468, 0.0349], ["C", 0.8514, 0.9482, 0.0342], ["C", 0.7494, 0.2473, 0.0347], ["C", 0.0508, 0.3508, 0.0349], ["C", 0.9507, 0.649, 0.0341], ["C", 0.2508, 0.7487, 0.034], ["Si", 0.9997, 0.0012, 0.999], ["Si", 0.3023, 0.097, 0.0003], ["Si", 0.2012, 0.3982, 0.0006], ["Si", 0.5031, 0.4963, 0.0003], ["Si", 0.4019, 0.8002, 0.9998], ["Si", 0.7003, 0.901, 0.9997], ["Si", 0.6027, 0.1921, 0.9991], ["Si", 0.9001, 0.2933, 0.0007], ["Si", 0.8002, 0.5985, 0.9999], ["Si", 0.1002, 0.7007, 0.9997], ["N", 0.9202, 0.6455, 0.7469], ["N", 0.2573, 0.3096, 0.663], ["Al", 0.9065, 0.7931, 0.9255], ["N", 0.8436, 0.4224, 0.6734], ["Al", 0.7019, 0.3905, 0.927], ["Al", 0.7185, 0.0058, 0.6226], ["N", 0.4467, 0.156, 0.452], ["Al", 0.6965, 0.3667, 0.6345], ["N", 0.4726, 0.1522, 0.899], ["Al", 0.9931, 0.4975, 0.9309], ["Al", 0.2933, 0.6036, 0.4873], ["Al", 0.7049, 0.3835, 0.787], ["Al", 0.9744, 0.6847, 0.5085], ["N", 0.5604, 0.8547, 0.6327], ["N", 0.0501, 0.3481, 0.8989], ["Al", 0.5869, 0.1823, 0.5622], ["N", 0.1565, 0.4861, 0.8167], ["Al", 0.1803, 0.016, 0.7005], ["Al", 0.9195, 0.2813, 0.7099], ["Al", 0.5772, 0.6791, 0.7837], ["N", 0.1412, 0.0507, 0.9005], ["Al", 0.5, 0.495, 0.5616], ["N", 0.1513, 0.5484, 0.9683], ["Al", 0.188, 0.4257, 0.8677], ["Al", 0.8169, 0.0972, 0.7889], ["Al", 0.7082, 0.8881, 0.8571], ["N", 0.8479, 0.4445, 0.9698], ["Al", 0.4989, 0.4831, 0.8576], ["N", 0.5311, 0.3353, 0.5324], ["N", 0.0483, 0.3463, 0.4465], ["N", 0.2266, 0.8158, 0.6027], ["N", 0.1053, 0.0937, 0.5901], ["Al", 0.5133, 0.9998, 0.9278], ["Al", 0.6042, 0.6956, 0.9281], ["N", 0.0512, 0.8467, 0.9676], ["N", 0.9569, 0.6602, 0.6116], ["N", 0.7321, 0.7342, 0.8198], ["N", 0.1823, 0.0527, 0.7586], ["Al", 0.8231, 0.9102, 0.5293], ["N", 0.3947, 0.9185, 0.8167], ["N", 0.8635, 0.9201, 0.887], ["N", 0.3499, 0.4452, 0.8975], ["N", 0.845, 0.9103, 0.59], ["Al", 0.611, 0.1883, 0.8603], ["N", 0.6052, 0.8313, 0.747], ["Al", 0.0866, 0.7055, 0.7223], ["Al", 0.0998, 0.7383, 0.6418], ["Al", 0.4913, 0.995, 0.4932], ["Al", 0.9823, 0.4961, 0.6373], ["N", 0.6508, 0.5489, 0.6021], ["Al", 0.7806, 0.131, 0.4868], ["Al", 0.2801, 0.6777, 0.5645], ["N", 0.9666, 0.1562, 0.8237], ["Al", 0.5359, 0.9827, 0.7851], ["Al", 0.3829, 0.9349, 0.6206], ["Al", 0.096, 0.196, 0.9319], ["N", 0.3475, 0.4525, 0.4515], ["Al", 0.55, 0.6679, 0.6366], ["N", 0.3278, 0.9774, 0.5202], ["Al", 0.7987, 0.5966, 0.8574], ["N", 0.2297, 0.2745, 0.5229], ["N", 0.0315, 0.3589, 0.5989], ["N", 0.6418, 0.5428, 0.8949], ["Al", 0.6095, 0.6868, 0.495], ["O", 0.8783, 0.9563, 0.7557], ["N", 0.6733, 0.0426, 0.8234], ["N", 0.8356, 0.9717, 0.4514], ["Al", 0.4064, 0.79, 0.8578], ["N", 0.3536, 0.4218, 0.7488], ["Al", 0.9027, 0.3059, 0.8589], ["N", 0.0511, 0.3513, 0.747], ["N", 0.6411, 0.0416, 0.9719], ["N", 0.5608, 0.3051, 0.6747], ["N", 0.5521, 0.3481, 0.9686], ["N", 0.5053, 0.1264, 0.7488], ["N", 0.4273, 0.1182, 0.5968], ["N", 0.0138, 0.139, 0.6823], ["N", 0.5467, 0.8504, 0.4535], ["O", 0.7434, 0.2514, 0.4436], ["Al", 0.5485, 0.918, 0.6938], ["N", 0.2717, 0.7529, 0.8983], ["N", 0.1448, 0.5909, 0.5254], ["Al", 0.0472, 0.9167, 0.5798], ["N", 0.4374, 0.5896, 0.6735], ["N", 0.8498, 0.4481, 0.8212], ["N", 0.3524, 0.9488, 0.9683], ["N", 0.5599, 0.8447, 0.8954], ["N", 0.7794, 0.2419, 0.7502], ["N", 0.74, 0.2039, 0.6005], ["N", 0.9494, 0.6535, 0.4495], ["Al", 0.8018, 0.7942, 0.7674], ["Al", 0.3959, 0.306, 0.4938], ["Al", 0.2996, 0.4987, 0.6459], ["N", 0.253, 0.2496, 0.9688], ["Al", 0.3035, 0.6034, 0.9292], ["N", 0.5489, 0.3327, 0.8214], ["Al", 0.109, 0.2183, 0.6352], ["Al", 0.4365, 0.2728, 0.7762], ["Al", 0.2738, 0.1174, 0.5583], ["N", 0.6413, 0.5219, 0.7481], ["Al", 0.9975, 0.4954, 0.7862], ["Al", 0.7949, 0.6997, 0.5859], ["N", 0.1396, 0.0571, 0.451], ["N", 0.0244, 0.8667, 0.5217], ["N", 0.646, 0.5617, 0.45], ["Al", 0.1816, 0.9115, 0.4913], ["Al", 0.4083, 0.1935, 0.6545], ["Al", 0.2541, 0.8966, 0.7815], ["N", 0.0586, 0.8602, 0.6873], ["Al", 0.1994, 0.3991, 0.7134], ["Al", 0.0902, 0.1934, 0.7799], ["Al", 0.9069, 0.9843, 0.6966], ["Al", 0.206, 0.9002, 0.9261], ["Al", 0.6428, 0.1775, 0.7125], ["N", 0.7185, 0.0243, 0.6824], ["N", 0.4538, 0.6465, 0.9688], ["N", 0.6528, 0.0432, 0.5209], ["Al", 0.9933, 0.028, 0.8675], ["N", 0.3611, 0.0086, 0.6763], ["N", 0.7751, 0.7194, 0.5251], ["N", 0.9276, 0.6311, 0.8992], ["N", 0.2439, 0.756, 0.4512], ["N", 0.217, 0.7257, 0.7623], ["Al", 0.7976, 0.5436, 0.7163], ["N", 0.7563, 0.2609, 0.8908], ["N", 0.443, 0.6467, 0.5239], ["Al", 0.9248, 0.2104, 0.5747], ["N", 0.7505, 0.7478, 0.9684], ["N", 0.1338, 0.5644, 0.6759], ["N", 0.4428, 0.6258, 0.8227], ["N", 0.9622, 0.1535, 0.9728], ["Al", 0.2939, 0.5742, 0.7877], ["Al", 0.4028, 0.2899, 0.9285], ["Al", 0.5002, 0.462, 0.7099], ["N", 0.925, 0.1804, 0.5174], ["Al", 0.0824, 0.2177, 0.4894], ["Al", 0.168, 0.4243, 0.5585], ["N", 0.32, 0.505, 0.5885]]}, "structure_after_r2scan": {"lattice_angstrom": [[8.708, 4.354, 0.0], [-4.354, 8.708, 0.0], [0.0, 0.0, 31.141]], "sites_fractional": [["Si", 0.9902, 0.003, 0.4204], ["Si", 0.2959, 0.1021, 0.4204], ["Si", 0.1964, 0.4009, 0.4187], ["Si", 0.5053, 0.5041, 0.4204], ["Si", 0.3996, 0.8014, 0.4204], ["Si", 0.699, 0.903, 0.421], ["Si", 0.5921, 0.2024, 0.4173], ["Si", 0.9048, 0.3067, 0.4169], ["Si", 0.8011, 0.6032, 0.4219], ["Si", 0.0934, 0.7002, 0.4194], ["C", 0.251, 0.2505, 0.3846], ["C", 0.3483, 0.9514, 0.386], ["C", 0.4482, 0.6517, 0.3853], ["C", 0.5487, 0.3535, 0.3847], ["C", 0.6448, 0.0508, 0.3848], ["C", 0.7496, 0.7533, 0.3857], ["C", 0.8477, 0.4539, 0.3847], ["C", 0.9467, 0.1514, 0.384], ["C", 0.0473, 0.8531, 0.3854], ["C", 0.1506, 0.5521, 0.3845], ["Si", 0.0994, 0.1999, 0.3497], ["Si", 0.198, 0.9005, 0.3503], ["Si", 0.3001, 0.6009, 0.3498], ["Si", 0.3994, 0.3007, 0.3495], ["Si", 0.4976, 0.9998, 0.3497], ["Si", 0.6006, 0.7013, 0.3505], ["Si", 0.7002, 0.4014, 0.3496], ["Si", 0.7977, 0.0997, 0.3496], ["Si", 0.8984, 0.801, 0.3502], ["Si", 0.9997, 0.5012, 0.3497], ["C", 0.15, 0.05, 0.3146], ["C", 0.45, 0.15, 0.3146], ["C", 0.35, 0.45, 0.3146], ["C", 0.65, 0.55, 0.3146], ["C", 0.55, 0.85, 0.3146], ["C", 0.85, 0.95, 0.3146], ["C", 0.75, 0.25, 0.3146], ["C", 0.05, 0.35, 0.3146], ["C", 0.95, 0.65, 0.3146], ["C", 0.25, 0.75, 0.3146], ["Si", 0.0, 0.0, 0.2796], ["Si", 0.3, 0.1, 0.2796], ["Si", 0.2, 0.4, 0.2796], ["Si", 0.5, 0.5, 0.2796], ["Si", 0.4, 0.8, 0.2796], ["Si", 0.7, 0.9, 0.2796], ["Si", 0.6, 0.2, 0.2796], ["Si", 0.9, 0.3, 0.2796], ["Si", 0.8, 0.6, 0.2796], ["Si", 0.1, 0.7, 0.2796], ["C", 0.25, 0.25, 0.2447], ["C", 0.35, 0.95, 0.2447], ["C", 0.45, 0.65, 0.2447], ["C", 0.55, 0.35, 0.2447], ["C", 0.65, 0.05, 0.2447], ["C", 0.75, 0.75, 0.2447], ["C", 0.85, 0.45, 0.2447], ["C", 0.95, 0.15, 0.2447], ["C", 0.05, 0.85, 0.2447], ["C", 0.15, 0.55, 0.2447], ["Si", 0.1, 0.2, 0.2097], ["Si", 0.2, 0.9, 0.2097], ["Si", 0.3, 0.6, 0.2097], ["Si", 0.4, 0.3, 0.2097], ["Si", 0.5, 1.0, 0.2097], ["Si", 0.6, 0.7, 0.2097], ["Si", 0.7, 0.4, 0.2097], ["Si", 0.8, 0.1, 0.2097], ["Si", 0.9, 0.8, 0.2097], ["Si", 1.0, 0.5, 0.2097], ["C", 0.15, 0.05, 0.1748], ["C", 0.45, 0.15, 0.1748], ["C", 0.35, 0.45, 0.1748], ["C", 0.65, 0.55, 0.1748], ["C", 0.55, 0.85, 0.1748], ["C", 0.85, 0.95, 0.1748], ["C", 0.75, 0.25, 0.1748], ["C", 0.05, 0.35, 0.1748], ["C", 0.95, 0.65, 0.1748], ["C", 0.25, 0.75, 0.1748], ["Si", 0.0, 0.0, 0.1398], ["Si", 0.3, 0.1, 0.1398], ["Si", 0.2, 0.4, 0.1398], ["Si", 0.5, 0.5, 0.1398], ["Si", 0.4, 0.8, 0.1398], ["Si", 0.7, 0.9, 0.1398], ["Si", 0.6, 0.2, 0.1398], ["Si", 0.9, 0.3, 0.1398], ["Si", 0.8, 0.6, 0.1398], ["Si", 0.1, 0.7, 0.1398], ["C", 0.25, 0.25, 0.1049], ["C", 0.35, 0.95, 0.1049], ["C", 0.45, 0.65, 0.1049], ["C", 0.55, 0.35, 0.1049], ["C", 0.65, 0.05, 0.1049], ["C", 0.75, 0.75, 0.1049], ["C", 0.85, 0.45, 0.1049], ["C", 0.95, 0.15, 0.1049], ["C", 0.05, 0.85, 0.1049], ["C", 0.15, 0.55, 0.1049], ["Si", 0.101, 0.198, 0.0695], ["Si", 0.2011, 0.8987, 0.0697], ["Si", 0.3008, 0.599, 0.0698], ["Si", 0.4008, 0.298, 0.0699], ["Si", 0.5007, 0.9984, 0.0696], ["Si", 0.6004, 0.6984, 0.0699], ["Si", 0.7009, 0.3973, 0.0698], ["Si", 0.8007, 0.0976, 0.0696], ["Si", 0.9006, 0.7992, 0.0696], ["Si", 0.0008, 0.4991, 0.0699], ["C", 0.1525, 0.0462, 0.0343], ["C", 0.4508, 0.1494, 0.0347], ["C", 0.3521, 0.4487, 0.0345], ["C", 0.6519, 0.5479, 0.0348], ["C", 0.551, 0.846, 0.0348], ["C", 0.852, 0.9473, 0.0342], ["C", 0.75, 0.2469, 0.0348], ["C", 0.0515, 0.3503, 0.0349], ["C", 0.9513, 0.6482, 0.0342], ["C", 0.2514, 0.748, 0.034], ["Si", 0.0004, 1.0, 0.9989], ["Si", 0.3033, 0.0958, 0.0002], ["Si", 0.2022, 0.3975, 0.0007], ["Si", 0.5041, 0.4955, 0.0004], ["Si", 0.4026, 0.7989, 0.9998], ["Si", 0.7011, 0.8996, 0.9997], ["Si", 0.6036, 0.1913, 0.9992], ["Si", 0.9008, 0.2924, 0.0008], ["Si", 0.8009, 0.5975, 1.0], ["Si", 0.101, 0.6994, 0.9997], ["N", 0.9232, 0.6408, 0.7472], ["N", 0.2606, 0.3055, 0.6627], ["Al", 0.9079, 0.7907, 0.9258], ["N", 0.8469, 0.4179, 0.6733], ["Al", 0.7037, 0.3885, 0.927], ["Al", 0.7227, 0.0003, 0.6229], ["N", 0.4492, 0.1549, 0.4513], ["Al", 0.7002, 0.3604, 0.6348], ["N", 0.4746, 0.1506, 0.8994], ["Al", 0.9944, 0.4955, 0.9312], ["Al", 0.2958, 0.6014, 0.4871], ["Al", 0.7069, 0.3774, 0.7871], ["Al", 0.977, 0.6811, 0.5084], ["N", 0.5633, 0.8492, 0.6329], ["N", 0.0521, 0.3468, 0.8995], ["Al", 0.5901, 0.1774, 0.5626], ["N", 0.1605, 0.4779, 0.8163], ["Al", 0.183, 0.0129, 0.7009], ["Al", 0.9232, 0.2765, 0.7099], ["Al", 0.582, 0.673, 0.7835], ["N", 0.1424, 0.0492, 0.9011], ["Al", 0.5034, 0.4911, 0.5616], ["N", 0.1524, 0.5472, 0.9686], ["Al", 0.1906, 0.4215, 0.8678], ["Al", 0.8213, 0.0936, 0.7892], ["Al", 0.7112, 0.8853, 0.8572], ["N", 0.8486, 0.4434, 0.9701], ["Al", 0.501, 0.479, 0.8572], ["N", 0.5346, 0.3305, 0.5322], ["N", 0.0511, 0.3449, 0.4457], ["N", 0.2274, 0.8132, 0.6023], ["N", 0.1053, 0.0913, 0.589], ["Al", 0.5145, 0.9974, 0.9278], ["Al", 0.6057, 0.6934, 0.928], ["N", 0.0522, 0.8448, 0.9678], ["N", 0.9595, 0.656, 0.6122], ["N", 0.7353, 0.731, 0.8203], ["N", 0.1865, 0.0517, 0.7594], ["Al", 0.8222, 0.9039, 0.5299], ["N", 0.3981, 0.9174, 0.8171], ["N", 0.8656, 0.9181, 0.8876], ["N", 0.3518, 0.4432, 0.8978], ["N", 0.8471, 0.9041, 0.5898], ["Al", 0.6136, 0.1849, 0.8603], ["N", 0.6103, 0.8254, 0.7471], ["Al", 0.09, 0.7019, 0.7227], ["Al", 0.1023, 0.735, 0.6423], ["Al", 0.4941, 0.9929, 0.4927], ["Al", 0.9861, 0.4921, 0.6377], ["N", 0.6535, 0.5458, 0.6017], ["Al", 0.7843, 0.1278, 0.4867], ["Al", 0.281, 0.6744, 0.5646], ["N", 0.9698, 0.1543, 0.8242], ["Al", 0.5405, 0.9776, 0.7852], ["Al", 0.3853, 0.9298, 0.6214], ["Al", 0.0984, 0.1951, 0.9322], ["N", 0.3496, 0.4505, 0.4508], ["Al", 0.5513, 0.6624, 0.6365], ["N", 0.3298, 0.9758, 0.5189], ["Al", 0.8009, 0.5931, 0.8574], ["N", 0.2333, 0.2718, 0.5225], ["N", 0.0353, 0.3558, 0.5987], ["N", 0.643, 0.5401, 0.8951], ["Al", 0.6124, 0.6822, 0.4949], ["O", 0.8814, 0.9521, 0.7562], ["N", 0.6772, 0.0397, 0.8238], ["N", 0.838, 0.9708, 0.4503], ["Al", 0.4091, 0.7867, 0.8575], ["N", 0.3568, 0.4154, 0.7489], ["Al", 0.9049, 0.3036, 0.8591], ["N", 0.0532, 0.3484, 0.7467], ["N", 0.6417, 0.0404, 0.9722], ["N", 0.5649, 0.2985, 0.6746], ["N", 0.5533, 0.3476, 0.969], ["N", 0.5092, 0.1205, 0.7486], ["N", 0.43, 0.1125, 0.5965], ["N", 0.0175, 0.1343, 0.6821], ["N", 0.5486, 0.8488, 0.4528], ["O", 0.7452, 0.2491, 0.4433], ["Al", 0.553, 0.913, 0.6942], ["N", 0.2735, 0.7507, 0.8984], ["N", 0.1476, 0.5873, 0.5248], ["Al", 0.0486, 0.9132, 0.5794], ["N", 0.4419, 0.5829, 0.6737], ["N", 0.8518, 0.4446, 0.8213], ["N", 0.3532, 0.9476, 0.9685], ["N", 0.5622, 0.8428, 0.8956], ["N", 0.7836, 0.2371, 0.7503], ["N", 0.7442, 0.1983, 0.6002], ["N", 0.9516, 0.6514, 0.4489], ["Al", 0.8055, 0.7898, 0.7676], ["Al", 0.399, 0.304, 0.4937], ["Al", 0.3025, 0.4945, 0.6461], ["N", 0.2548, 0.2488, 0.9692], ["Al", 0.3055, 0.6014, 0.9292], ["N", 0.5503, 0.3271, 0.8215], ["Al", 0.1121, 0.2142, 0.6352], ["Al", 0.4374, 0.2652, 0.7761], ["Al", 0.2762, 0.1134, 0.5583], ["N", 0.6445, 0.5153, 0.7483], ["Al", 0.0, 0.4913, 0.786], ["Al", 0.798, 0.6948, 0.5862], ["N", 0.1415, 0.0561, 0.4504], ["N", 0.0253, 0.8639, 0.521], ["N", 0.648, 0.5599, 0.449], ["Al", 0.1827, 0.9096, 0.491], ["Al", 0.4113, 0.1877, 0.6549], ["Al", 0.2583, 0.8939, 0.7816], ["N", 0.0613, 0.8566, 0.6876], ["Al", 0.2029, 0.3937, 0.7135], ["Al", 0.0952, 0.1938, 0.7808], ["Al", 0.9104, 0.9805, 0.6973], ["Al", 0.2071, 0.8977, 0.9262], ["Al", 0.6471, 0.1718, 0.7127], ["N", 0.7229, 0.0188, 0.6824], ["N", 0.4552, 0.6452, 0.9691], ["N", 0.6567, 0.0388, 0.5201], ["Al", 0.9943, 0.0268, 0.8681], ["N", 0.3629, 0.004, 0.6764], ["N", 0.7783, 0.7131, 0.5247], ["N", 0.9293, 0.6287, 0.8995], ["N", 0.2458, 0.7541, 0.4507], ["N", 0.2206, 0.7222, 0.7628], ["Al", 0.8012, 0.5377, 0.7168], ["N", 0.7593, 0.2575, 0.8914], ["N", 0.446, 0.6419, 0.5232], ["Al", 0.929, 0.2079, 0.5741], ["N", 0.7511, 0.7465, 0.9687], ["N", 0.1377, 0.5609, 0.676], ["N", 0.4463, 0.6223, 0.8227], ["N", 0.9632, 0.1529, 0.9731], ["Al", 0.2984, 0.5689, 0.7874], ["Al", 0.4051, 0.2886, 0.9288], ["Al", 0.5039, 0.4548, 0.7101], ["N", 0.9271, 0.1844, 0.5163], ["Al", 0.0857, 0.2169, 0.4891], ["Al", 0.1712, 0.4211, 0.5587], ["N", 0.3236, 0.5026, 0.5884]]}, "definitions": "The barrier for holes is the channel's valence edge less the insulator's, and that for electrons is the insulator's conduction edge less the channel's. By our own rule, the glass's valence edge passes over one filled level for every 20 anions, which in oxides usually puts it 0.2 to 0.7 eV under the highest, and with nitrogen can put it further. Its conduction edge passes over up to as many empty levels that are spread over fewer than ten atoms.", "run_times": ["r²SCAN and HSE06 on the channel's crystal in our DFT code (8 atoms): 9 s on 16 vCPUs (AMD EPYC).", "melt, quench and vibrations of the glass with PET-MAD, 6 runs (142 atoms): 3,089 to 3,964 s each on 4 vCPUs (AMD EPYC).", "r²SCAN relaxation of the glass in our DFT code, 6 runs (142 atoms): 77 to 174 s each on 16 vCPUs (AMD EPYC, Intel Xeon).", "levels of the glass in our DFT code, once with HSE06 and twice with dielectric-dependent PBE0, 6 runs (142 atoms): 147 to 551 s each on 16 vCPUs (AMD EPYC, Intel Xeon).", "melt and quench of the insulator on the channel with PET-MAD, 10 runs (268 atoms): 891 to 1,949 s each on 16 vCPUs (AMD EPYC, Intel Xeon).", "r²SCAN relaxation of the stack in our DFT code, 10 runs (268 atoms): 69 to 208 s each on 16 vCPUs (AMD EPYC, Intel Xeon)."]}